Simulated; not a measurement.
{"step": "SiF2CH3* → SiFCH3* + F*", "face": "Ir(111)", "about": "Part of a network of reactions for the thermal atomic layer deposition of Ir on itself. The slab was cut from the crystal at rev-vdW-DF2's lattice (a = 3.859 Å), and is 11.1 Å thick, with its lowest 67% of atoms held. In rev-vdW-DF2's tests of this slab with Cl, CO and an adatom, a finer k-mesh than the energies' moved an energy of adsorption by up to 0.02 eV (1.0%), a wider cell (where the site was the same) by 0.05 eV (2.3%), and more held layers by 0.06 eV (2.9%), where the percentages are of those energies' mean size.", "method": "Plane-wave PAW DFT in our DFT code. rev-vdW-DF2 made the structures and vibrations, from starts that learned potentials proposed, and r²SCAN+rVV10, optB88-vdW and RPBE are single points on those structures. optB88-vdW is close kin to rev-vdW-DF2, so their agreement shows little, and RPBE has no dispersion, so it binds large fragments too weakly. A star marks what is adsorbed. Each fragment is alone in its cell on a clean face, where a film that grows is crowded and rough. Energies are electronic, with no zero-point energy unless they say so. The slab is Ir96, with its lowest 64 atoms held, in a cell of 1.03 nm² by 27.5 Å, with a dipole correction. Its k-mesh is 2×2 shifted for structures and 3×3 shifted for energies, which are extrapolated from a Gaussian smearing of 0.2 eV. Each energy had a search for lower electronic states. rev-vdW-DF2's also tested for a magnet, and the other methods have spin only where it found one. Wavenumbers are with the slab held still, so by the reduced mass the stretch of a bond to one of its atoms is too low, by up to about half where that atom is much the lighter. Reactants and products are each at their lowest found, and apart, from runs that aren't among those timed here. Atoms count as bonded within 1.22 times the sum of their covalent radii plus 0.1 Å, and hollows of different stacking aren't told apart.", "search": "The learned potential PET-MAD began 18 scans and 40 guesses with the bonds half made, and refined the lowest, which it also tried at 24 other places. Another learned potential climbed from 32 copies of the lowest tops. DFT tried 4 of the lowest paths, and a lower one may exist. Moves between sites and conformers are taken to be faster than the step. One calculator jumped between all these structures, which is the likely cause of any warning on its trajectory's energy.", "known_errors": ["Against 15 barriers of small molecules on Ru, Rh, Ir and NiAl, derived from measurements (three are those of functionals that match molecular beams, one of them RPBE), the mean absolute error was 0.41 eV (46% of the mean size) in rev-vdW-DF2, 0.50 (55%) in r²SCAN+rVV10, 0.35 (39%) in optB88-vdW and 0.16 (18%) in RPBE. On average rev-vdW-DF2 put the 7 from the gas 0.56 eV (77%) too low, the 5 splittings on the surface 0.29 eV (31%) too low and the 3 recombinations 0.28 eV (22%) too high. In rev-vdW-DF2, 29 differences between them of over 0.2 eV (0.87 on average) were 58% off, and 86% had the right sign. So rev-vdW-DF2 missed our pass mark (0.2 eV and 25%, with differences under 50% off and 85% right in sign). RPBE met it. Trends between faces are barely tested. No measured case had a halogen, a precursor or a large ligand, or was on Mo or a silicide.", "A random 162 steps were searched again on PET-MAD alone, about three times as hard and from another seed. In rev-vdW-DF2 its top was over 0.1 eV lower (about 14% of a typical barrier) in 24, and that much higher in 11. Only 10 of the lower ones were converged saddles that lead to the products, and those were at most 0.5 eV lower.", "As a test of the program alone, VASP made r²SCAN+rVV10 single points on the same structures for 1099 steps of smaller fragments without spin. Its barriers differed from our DFT code's by a mean 0.004 eV (0.6% of their mean size), and by at most 0.03."], "outcome": "The top is a saddle that was converged on DFT's forces, with a negative curvature along its mode. DFT relaxations from its two sides gave the structures before and after it. Those could stop at 0.05 eV/Å, so either may be a shelf and no true minimum.", "top_above_the_reactants_eV": {"rev-vdW-DF2": 1.38, "r²SCAN+rVV10": 1.45, "optB88-vdW": 1.46, "RPBE": 1.55, "range": "0.17 eV, 12% of their mean size (0.08 eV without RPBE)"}, "reaction_energy_eV": {"rev-vdW-DF2": 1.05, "r²SCAN+rVV10": 1.05, "optB88-vdW": 1.13, "RPBE": 1.12, "range": "0.08 eV, 7% of their mean size (0.08 eV without RPBE)", "signs": "agree"}, "rates": {"about": "By transition-state theory, at kT/h over the highest in free energy of the top and the two sides, with no tunnelling, diffusion or count of equivalent paths. Where two fragments meet, a constant is per site, and is to be multiplied by both coverages. The adsorbate's atoms vibrate harmonically on a rigid slab, with imaginary modes and those under 50 cm⁻¹ raised to that, which understates the entropy of what is loosely bound.", "°C": [200, 300, 400], "forward": {"rev-vdW-DF2_zero_point_change_to_the_top_eV": -0.05, "rev-vdW-DF2_prefactor_over_the_top_at_300_°C_per_s": "3.3e+12", "log10_rate_constant_per_s": {"rev-vdW-DF2": [-1.8, 0.8, 2.5], "r²SCAN+rVV10": [-2.4, 0.2, 2.1], "optB88-vdW": [-2.6, 0.1, 2.0], "RPBE": [-3.5, -0.7, 1.3], "range": [1.7, 1.5, 1.2], "range_without_RPBE": [0.8, 0.7, 0.5]}}, "backward": {"rev-vdW-DF2_zero_point_change_to_the_top_eV": -0.01, "rev-vdW-DF2_prefactor_over_the_top_at_300_°C_per_s": "2.9e+12", "log10_rate_constant_per_s": {"rev-vdW-DF2": [9.0, 9.7, 10.1], "r²SCAN+rVV10": [8.3, 9.1, 9.6], "optB88-vdW": [9.0, 9.7, 10.1], "RPBE": [8.0, 8.8, 9.3], "range": [1.0, 0.9, 0.8], "range_without_RPBE": [0.7, 0.6, 0.5]}}}, "in_rev-vdW-DF2": {"apart": {"SiF2CH3*": "Si to 1 Ir", "SiFCH3*": "Si to 2 Ir", "F*": "F to 1 Ir"}, "along_the_path": {"before": {"eV_against_the_top_on_the_structures_mesh": -1.37, "parting_Si5–F6_Å": 1.62, "bonded": "Si to 1 Ir"}, "top": {"eV_against_the_top_on_the_structures_mesh": 0.0, "parting_Si5–F6_Å": 2.44, "bonded": "Si to 3 Ir; F to 1 Ir"}, "after": {"eV_against_the_top_on_the_structures_mesh": -0.38, "parting_Si5–F6_Å": 3.65, "bonded": "Si to 2 Ir; F to 1 Ir"}}, "at_the_top": {"bonds_to_the_slab_Å": {"Si5–Ir(s)": [2.33, 2.71, 2.78], "F6–Ir(s)": [2.06]}, "own_bonds_Å": {"C1–H2": 1.1, "C1–H3": 1.1, "C1–H4": 1.1, "C1–Si5": 1.87, "Si5–F7": 1.62}, "bader_charge_e": 0.17, "bader_charges_e": {"C1": -0.71, "H2": 0.04, "H3": 0.06, "H4": 0.04, "Si5": 2.23, "F6": -0.64, "F7": -0.85}, "work_function_eV": {"clean": 5.75, "with_it": 5.74}, "d_band_centre_of_the_bonded_atoms_when_clean_eV": -2.13, "largest_move_of_a_slab_atom_Å": 0.1, "wavenumbers_cm-1": "194i 58 81 94 132 146 174 193 214 333 401 684 745 758 821 1219 1368 1380 2932 3018 3027", "structure_Å": "C1 0.00 0.00 3.16; H2 0.89 0.44 2.68; H3 -0.28 0.61 4.03; H4 0.24 -1.02 3.48; Si5 -1.50 -0.08 2.05; F6 -1.24 2.34 2.09; F7 -2.66 -0.46 3.11; Ir(s) -1.13 -1.93 0.10; Ir(s) -2.52 0.42 0.01; Ir(s) 0.29 0.41 -0.02; Ir(s) -1.14 2.79 0.08"}}, "run_times": ["a search for a fragment's poses with the learned potential PET-MAD (103 atoms): 525 s on 16 vCPUs (Intel Xeon).", "a search for a step's saddles with the learned potential PET-MAD (103 atoms): 1,224 s on 16 vCPUs (Intel Xeon).", "rev-vdW-DF2 search for a saddle and its ends in our DFT code, with the learned potential PET-MAD choosing the steps, 2 runs (103 atoms): 596 to 1,217 s each on 16 vCPUs (AMD EPYC).", "rev-vdW-DF2 relaxation of a slab in our DFT code (96 atoms): 58 s on 16 vCPUs (AMD EPYC).", "rev-vdW-DF2 single point on a slab in our DFT code, with a search for lower electronic states, 3 runs (96 to 103 atoms): 30 to 457 s each on 16 vCPUs (AMD EPYC).", "r²SCAN+rVV10 single point on a slab in our DFT code, with a search for lower electronic states, 2 runs (96 to 103 atoms): 206 to 228 s each on 16 vCPUs (AMD EPYC).", "optB88-vdW single point on a slab in our DFT code, with a search for lower electronic states, 2 runs (96 to 103 atoms): 52 to 197 s each on 16 vCPUs (AMD EPYC, Intel Xeon).", "RPBE single point on a slab in our DFT code, with a search for lower electronic states, 2 runs (96 to 103 atoms): 39 to 81 s each on 16 vCPUs (AMD EPYC).", "searches for saddles and their ends with a learned potential, and not DFT (103 atoms): 14 s on one shared H100.", "rev-vdW-DF2 force constants of an adsorbate by finite differences in our DFT code, 2 runs (103 atoms): 587 to 820 s each on 16 vCPUs (AMD EPYC, Intel Xeon)."]}